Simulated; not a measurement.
{"series": "Loss of OH from MF2(OH) as a radical, in the gas", "what_changes": "the central atom, M", "about": "These values are gathered from the members' own records, and the series may have further members that aren't given here. A pair of members is compared in the methods that have both. The methods disagree on it if two put it in opposite orders, each by more than any stated margin, and it's otherwise too close to tell if one is within that margin. Signs are counted likewise. A percentage is null where the mean size is within the margin. Agreement between methods doesn't show that they're right.", "quantities": [{"quantity": "the reaction's enthalpy at 298 K, in kJ/mol", "methods_and_checks": ["Single points, in Gaussian bases, on PBE0-D3(BJ) structures, with shared vibrational and spin–orbit terms. CCSD(T) is in a triple-zeta basis, with MP2's correction to quadruple zeta. A member may never have been made. The check that follows covers only the members that are marked as within it. On 36 measured main-group bond enthalpies (nearly all to H, halogens or alkyls, and none of them to Ga or In), ωB97M-V is off by a mean of 10 kJ/mol (3.1%), and passes the marks that were set beforehand."], "members": [{"member": "BF2(OH)", "ωB97M-V": 632.6, "PBE0-D3(BJ)": 612.1, "r²SCAN-D4": 604.8, "ωB97M(2)": 628.7, "CCSD(T)": 628.1}, {"member": "GaF2(OH)", "ωB97M-V": 409.0, "PBE0-D3(BJ)": 399.1, "r²SCAN-D4": 398.4, "ωB97M(2)": 416.7, "CCSD(T)": 424.1}, {"member": "InF2(OH)", "ωB97M-V": 334.4, "PBE0-D3(BJ)": 319.4, "r²SCAN-D4": 319.2, "ωB97M(2)": 338.6, "CCSD(T)": 338.2}], "agreement": {"margin": 4.0, "all methods": {"on_each_member's_sign": {"agree": 3, "disagree": 0}, "on_each_pair's_order": {"agree": 3, "disagree": 0}}, "PBE0-D3(BJ) against ωB97M-V": {"on_each_member's_sign": {"agree": 3, "disagree": 0}, "on_each_pair's_order": {"agree": 3, "disagree": 0}, "mean_difference": -15.1, "mean_absolute_difference_as_percent_of_the_mean_size": 3.3, "mean_absolute_difference_in_changes_between_members_as_percent_of_their_mean_size": 3.6}, "r²SCAN-D4 against ωB97M-V": {"on_each_member's_sign": {"agree": 3, "disagree": 0}, "on_each_pair's_order": {"agree": 3, "disagree": 0}, "mean_difference": -17.9, "mean_absolute_difference_as_percent_of_the_mean_size": 3.9, "mean_absolute_difference_in_changes_between_members_as_percent_of_their_mean_size": 5.8}, "ωB97M(2) against ωB97M-V": {"on_each_member's_sign": {"agree": 3, "disagree": 0}, "on_each_pair's_order": {"agree": 3, "disagree": 0}, "mean_difference": 2.67, "mean_absolute_difference_as_percent_of_the_mean_size": 1.1, "mean_absolute_difference_in_changes_between_members_as_percent_of_their_mean_size": 3.9}, "CCSD(T) against ωB97M-V": {"on_each_member's_sign": {"agree": 3, "disagree": 0}, "on_each_pair's_order": {"agree": 3, "disagree": 0}, "mean_difference": 4.8, "mean_absolute_difference_as_percent_of_the_mean_size": 1.7, "mean_absolute_difference_in_changes_between_members_as_percent_of_their_mean_size": 6.6}}}, {"quantity": "the length of the bond that breaks, in Å", "methods_and_checks": ["Relaxed in PBE0-D3(BJ), in the DFT code. On 33 measured gas-phase bond lengths, PBE0-D3(BJ) is off by a mean of 0.009 Å (0.5%), and passes the marks that were set beforehand."], "members": [{"member": "BF2(OH)", "PBE0-D3(BJ)": 1.346}, {"member": "GaF2(OH)", "PBE0-D3(BJ)": 1.748}, {"member": "InF2(OH)", "PBE0-D3(BJ)": 1.956}]}]}